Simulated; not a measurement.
{"formula": "CaRu2O6", "space_group": "P-31m", "property": "dielectric response", "method": {"name": "PBEsol+U (U = 3.5 eV on Ru) perturbation theory, at 0 K, in its magnetic order", "program": "dft", "known_error": "In our tests of PBEsol on magnetic insulators, nearly all with a U, the electronic permittivity was typically 17% above the measured one (17 crystals, whose mean errors ran from 5 to 40%), and the static one typically 15% off, mostly too high, and at worst by about 43% (19, many measured at room temperature), but no tested crystal had a moment on a 4d or 5d metal."}, "notes": ["The indices and the reflectance, at normal incidence, hold well below the gap and above the vibrations, and the polarisability is by Clausius and Mossotti's relation. A single permittivity is a mean over directions, and the single index and the reflectance follow from the mean electronic permittivity. The principal indices are listed lowest first, and the birefringence is their spread.", "Tensors have x along a and y in the plane of a and b, and a Born tensor is that of the atom at its site's listed position, with a row for each direction of the field.", "The listed frequencies are harmonic, at Γ and transverse, with each degenerate set given once. Stability away from Γ wasn't calculated.", "The remaining notes are on the crystal's structure and ground state.", "r²SCAN can choose the wrong magnetic order, or give one to a crystal that really has none."], "caution": "Some of these results are doubtful; see the notes after them.", "values": {"static_permittivity": 20.5, "electronic_permittivity": 8.65, "ionic_permittivity": 11.9, "refractive_index": 2.94, "principal_refractive_indices": [2.146, 3.267, 3.267], "birefringence": 1.12, "reflectance_below_the_gap": 0.243, "electronic_polarisability_Å3_per_formula_unit": 19.3, "static_permittivity_tensor": [[25.2, 0, 0], [0, 25.2, 0], [0, 0, 11.2]], "electronic_permittivity_tensor": [[10.7, 0, 0], [0, 10.7, 0], [0, 0, 4.61]], "born_charges_e": [{"site": "Ca", "mean": 2.93, "tensor": [[2.6, 0, 0], [0, 2.6, 0], [0, 0, 3.59]]}, {"site": "Ru", "mean": 6.05, "tensor": [[7.71, 0, 0], [0, 7.71, 0], [0, 0, 2.72]]}, {"site": "O", "mean": -2.5, "tensor": [[-1.49, 0, -0.46], [0, -4.52, 0], [-0.67, 0, -1.51]]}], "infrared_active_frequencies_cm-1": [170, 187, 263, 300, 484, 518, 547], "permittivity_that_each_adds": [1.37, 1.64, 0.29, 2.14, 5.92, 0.0, 0.52], "other_optical_frequencies_cm-1": [168, 229, 313, 338, 477, 552, 576, 632, 653], "highest_polar_longitudinal_frequency_cm-1": 670}, "structure": {"cell": {"a": 5.176, "c": 4.905}, "sites": [["Ca", "1a", 0, 0, 0], ["Ru", "2d", "1/3", "2/3", 0.5], ["O", "6k", 0.3714, 0, 0.2868]], "relaxed_in": "r²SCAN", "starting_structure": "a calculated one from the Alexandria database"}, "ground_state": {"method": "r²SCAN", "program": "dft", "energy_above_hull_meV_per_atom": 0, "magnetic_order": "antiferromagnetic"}, "notes_on_the_results": {"notes": ["Perturbation theory here doesn't take r²SCAN with spin, so the crystal was relaxed again in PBEsol+U, with a U of 3.5 eV on Ru. These results are for that crystal, and the structure that is given is the one from which it began. The new cell is 0.9% smaller, and its gap on the k-mesh is 1.24 eV.", "Of the 11.9 that the ions add to the mean permittivity, 5.92 comes from the vibration at 484 cm⁻¹ (kinetic energy 83% O and 17% Ru), 2.14 from that at 300 cm⁻¹ (87% O and 13% Ru) and 1.64 from that at 187 cm⁻¹ (88% Ca). The lowest vibration that adds 0.1 or more is at 170 cm⁻¹ (56% Ca and 44% O), and adds 1.37. The polar vibrations' mean frequency, weighted by what each adds and taken over inverse squares, is 282 cm⁻¹.", "The lowest optical vibration's kinetic energy is 95% Ru, and the highest one's 100% O.", "With so narrow a gap the electronic permittivity can be far off.", "The structure's symmetry forbids piezoelectricity.", "The remaining notes are on the crystal's structure and ground state.", "Without a U, the gap in r²SCAN of a compound with moments on an open d shell can be several times too narrow.", "The ground state leaves out spin–orbit coupling, which is strong on Ru, and can change or remove the moments, and with them the order and any gap."]}, "run_times": {"this_property": ["PBEsol+U single point, 2 runs (18 atoms, spin-polarised): 10 s (196 k-points) and 16 s (48 k-points) on 4 vCPUs.", "PBEsol+U relaxation (18 atoms, 48 k-points, spin-polarised, 4 steps): 49 s on 4 vCPUs (Intel Xeon).", "PBEsol+U single point with band energies, 3 runs (18 atoms, 196 k-points, spin-polarised): from 4 s (bands at 16 k-points) to 7 s (bands at 52 k-points) on 16 vCPUs (AMD EPYC), summing to 17 s.", "PBEsol+U DFPT Γ-point phonons, permittivity and Born charges with their ground state (18 atoms, 144 k-points, 144-point k-mesh for the field's response in a reduced basis, spin-polarised): 4.9 min on 16 vCPUs (AMD EPYC).", "Together these used 88 vCPU-minutes."]}}